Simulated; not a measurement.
{"formula": "FeThI", "space_group": "P-3m1", "property": "band gap", "method": {"name": "HSE06, without phonons or spin–orbit coupling", "program": "dft", "known_error": "In our tests HSE06 left no gap in two magnets that are measured to have one of about 1 eV or more."}, "notes": ["The calculation keeps the crystal's symmetry, so it could miss a gap that needs orbitals or charges to order, or atoms to pair.", "The remaining notes are on the crystal's structure and ground state.", "Without a U, r²SCAN+rVV10 can turn an insulating oxide or halide with moments into a metal.", "r²SCAN+rVV10 can give a metal moments that are too large, or that the real one lacks, and can choose the wrong order."], "caution": "The crystal's structure or ground state is in some doubt; see the notes after the results.", "values": {"band_gap_eV": 0.0}, "structure": {"cell": {"a": 4.141, "c": 11.723}, "sites": [["Fe", "2d", "1/3", "2/3", 0.0136], ["Th", "2c", 0, 0, 0.1578], ["I", "2d", "1/3", "2/3", 0.6456]], "relaxed_in": "r²SCAN+rVV10", "starting_structure": "a calculated one from the Alexandria database"}, "ground_state": {"method": "r²SCAN+rVV10", "program": "dft", "energy_above_hull_meV_per_atom": 0, "band_gap_eV": 0.0, "band_gap_with_spin_orbit_eV": 0.0, "magnetic_order": "ferromagnetic", "kind_of_order_is_decided_in_this_method": false}, "notes_on_the_results": {"notes": ["It isn't counted as a half-metal in HSE06: the minority spin has a gap of 0.05 eV, but the Fermi level lies at or beyond its upper edge.", "The remaining notes are on the crystal's structure and ground state.", "The magnetic order is undecided, since the lowest states are too close to rank with confidence."]}, "run_times": {"this_property": ["HSE06 single point with band energies, 3 runs (6 atoms, 144 k-points, spin-polarised): from 62 s (bands at 1 k-point) to 2.3 min (bands at 5 k-points) on 16 vCPUs (Intel Xeon), summing to 4.9 min.", "PBEsol+U single point, 4 runs (6 atoms, 36 k-points, spin-polarised): 7 to 23 s each on 4 vCPUs (Intel Xeon), summing to 59 s.", "PBEsol+U search for the lowest filling of the orbitals (6 atoms, 36 k-points, spin-polarised, light settings): 21 s on 4 vCPUs (Intel Xeon).", "Together these used 84 vCPU-minutes."]}}